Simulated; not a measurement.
{"formula": "YCo2", "space_group": "Fd-3m", "property": "surface energy and work function", "of": {"face": "(1 1 0)", "terminations": ["YCo, with Co at 1.27 Å beneath it as cut", "Co, with YCo at 1.27 Å beneath it as cut"]}, "method": {"name": "r²SCAN on a slab", "program": "dft", "known_error": "In our r²SCAN tests on four faces of Fe and Ni, work functions were 0.25 to 1.0 eV too low, and Fe's mean surface energy matched measurement; other magnets' are untested."}, "notes": ["The slab was started in the crystal's magnetic order, and no other was tried at the face.", "The surface stress is rough: in our test on one face of a metal, it went from 0.8 to 1.9 N/m with the mesh and the thickness.", "The moments are sizes, for each element's outermost atoms, however deep those lie. Each is within a sphere whose radius is about 0.4 of its atom's shortest bond, so a change in that bond at the face changes the value by that alone.", "The cut breaks 38.5 Y–Co (2.97 Å), 16.5 Co–Co (2.54 Å) and 5.5 Y–Y (3.11 Å) bonds per nm², for the two new faces together.", "The slab's two sides differ, so its energy and stress are their means, and any pair of numbers is in the order of the terminations.", "The slab is bare and stoichiometric. A learned potential (PET-OMat) chose its cut and starting positions, from which r²SCAN relaxed it, with its middle held. A reconstruction may have been missed, and no other thickness was tried.", "The remaining notes are on the crystal's structure and ground state.", "r²SCAN puts the magnetic metals Cr, Fe and Co too low in energy beside many of their compounds, so one that has been made can seem unstable, most of all where that element is among its competing phases.", "r²SCAN can give a metal moments that are too large, or that the real one lacks, and can choose the wrong order."], "values": {"mean_surface_energy_J_per_m2": 1.63, "work_function_eV": [3.14, 3.99], "mean_tensile_surface_stress_averaged_over_directions_N_per_m": 1.1, "outer_atoms_move_out_from_slab_middle_A": [{"Y": 0.38, "Co": -0.31}, {"Co": -0.27}], "moment_within_spheres_of_topmost_atoms_μB": [{"Y": 0.25, "Co": 1.5}, {"Y": 0.22, "Co": 1.94}], "their_moment_within_spheres_in_the_crystal_μB": [{"Y": 0.33, "Co": 1.47}, {"Y": 0.33, "Co": 1.47}]}, "structure": {"origin_choice": 2, "cell": {"a": 7.174}, "sites": [["Y", "8a", 0.125, 0.125, 0.125], ["Co", "16d", 0.5, 0.5, 0.5]], "relaxed_in": "r²SCAN", "starting_structure": "a measured one from the Crystallography Open Database", "slab": {"atoms": 30, "thickness_A": 12.7, "surface_cell": {"a": 5.07, "b": 7.17, "gamma": 90.0}}}, "ground_state": {"method": "r²SCAN", "program": "dft", "energy_above_hull_meV_per_atom": 51, "magnetic_order": "ferromagnetic"}, "notes_on_the_results": {"notes": ["Another cut of this face gives 1.58 J/m², as the mean of its two sides.", "Another cut of this face gives 1.56 J/m²."]}, "run_times": {"this_property": ["The learned potential PET-OMat, first guess at the structure, which DFT may not use (6 atoms): 10 s on 4 vCPUs (AMD EPYC).", "The learned potential PET-OMat, screening and relaxations of candidate slabs, 3 runs (at most 96 atoms): from 30 s (1 face) to 2.9 min (7 faces) on 16 vCPUs (Intel Xeon), summing to 4.5 min.", "r²SCAN relaxation in a fixed cell, 8 runs (spin-polarised, cell with vacuum): from 30 s (18 atoms, 64 k-points, 5 steps) to 7.6 min (60 atoms, 24 k-points, 6 steps) on 16 vCPUs (AMD EPYC), summing to 24 min.", "r²SCAN single point, 12 runs (spin-polarised): from 33 s (18 atoms, 121 k-points, cell with vacuum) to 7.3 min (60 atoms, 44 k-points, cell with vacuum) on 16 vCPUs (AMD EPYC), summing to 29 min.", "r²SCAN single point, 3 runs (6 atoms, spin-polarised): from 76 s (1,936 k-points) to 2.9 min (2,288 k-points) on 4 vCPUs (AMD EPYC), summing to 5.7 min.", "Together these used 16 vCPU-hours.", "These runs were for 8 cuts of its faces together."]}}